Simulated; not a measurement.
{"formula": "LaYSbTe", "space_group": "R3m", "property": "Mössbauer parameters", "of": {"nucleus": "121Sb"}, "method": {"name": "r²SCAN+rVV10", "program": "dft", "known_error": "In our tests its isomer shifts missed 16 measured ones by 0.5 mm/s on average, and its quadrupole couplings missed 83 measured ones of various elements, three of them Sb's, by 10% in the median."}, "notes": ["The parameters are for atoms at rest. Velocities are for the γ ray of 37.13 keV. The coupling is eQVzz, for the ground level's tabulated quadrupole moment Q of −543 mb (Stone, IAEA, INDC(NDS)-0833, 2021).", "The isomer shift is against InSb, from the density at the nucleus by a straight line that is fitted to the measured shifts of 16 sites. In our tests that line put InSb itself at +0.47 mm/s, and not at zero. How well it ranks similar crystals hasn't been tested.", "Spin–orbit coupling is left out, which can move the gradients at and beside Sb and Te. In our tests it moved some heavy elements' by next to nothing, and Bi's in Bi₂Se₃ by over half."], "structure": {"cell": {"a": 4.472, "c": 21.979}, "sites": [["La", "3a", 0, 0, 0], ["Y", "3a", 0, 0, 0.4935], ["Sb", "3a", 0, 0, 0.7517], ["Te", "3a", 0, 0, 0.2417]], "relaxed_in": "r²SCAN+rVV10", "starting_structure": "a calculated one from the Alexandria database"}, "values": {"sites": {"Sb": {"isomer_shift_mm_per_s": 1.44, "quadrupole_coupling_mm_per_s": -0.61, "Vzz_1e21_V_per_m2": 1.38, "asymmetry": 0, "Vzz_axis": "along c"}}}, "ground_state": {"method": "r²SCAN+rVV10", "program": "dft", "energy_above_hull_meV_per_atom": 13, "magnetic_order": "none"}, "notes_on_the_results": {"notes": ["By Löwdin's projections, Sb's valence shell holds 1.51 s and 3.94 p electrons, of which the p orbital along the axis of Vzz holds 1.32 electrons, and the two across it 1.31 each on average. These counts move charge from anions to cations, so they compare only between sites with like neighbours, and to about 0.03 electron. In our tests an imbalance of under 0.2 electron followed the gradient poorly. In a few test crystals an s electron was worth about −19 mm/s of shift, and a p electron +1."]}, "run_times": {"this_property": ["r²SCAN+rVV10 single point with electric field gradients, 2 runs (4 atoms): 15 s (2,916 k-points) and 31 s (8,788 k-points) on 16 vCPUs (AMD EPYC).", "r²SCAN+rVV10 single point (4 atoms, 1,728 k-points): 42 s on 4 vCPUs (AMD EPYC).", "Together these used 15 vCPU-minutes."]}}